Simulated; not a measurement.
{"formula": "Sr2Au4SnGe3", "space_group": "P-4m2", "property": "plasma frequency and Fermi velocity", "method": {"name": "r²SCAN", "program": "The DFT code and BoltzTraP2 26.3.1", "known_error": "In our tests on 28 metals, its plasma frequencies missed the measured ones by 13% in the median and were mostly too high, most of all in the magnets Fe and FeSn, at 1.7 and 2.6 times the measured."}, "notes": ["BoltzTraP2 interpolated the bands from 594 irreducible k-points. The sums over the Fermi surface are at 300 K, without spin–orbit coupling. The plasma frequency is Drude's, unscreened. All electrons are taken to have one mean free path λ, which isn't calculated. Correlations that make electrons heavier are left out."], "structure": {"cell": {"a": 4.523, "c": 10.94}, "sites": [["Sr", "2g", 0, 0.5, 0.2373], ["Au", "1a", 0, 0, 0], ["Au", "1b", 0.5, 0.5, 0], ["Au", "2g", 0, 0.5, 0.6444], ["Sn", "1c", 0.5, 0.5, 0.5], ["Ge", "1d", 0, 0, 0.5], ["Ge", "2g", 0, 0.5, 0.8752]], "relaxed_in": "r²SCAN", "starting_structure": "a calculated one from the Alexandria database"}, "values": {"plasma_frequency_eV": 4.98, "rms_fermi_velocity_1e5_m_per_s": 7.77, "resistivity_times_mean_free_path_1e-16_ohm_m2": 15.9, "lowest_plasma_frequency_eV": 4.33, "highest_plasma_frequency_eV": 5.27, "resistivity_times_mean_free_path_along_best_axis_1e-16_ohm_m2": 14.0, "resistivity_times_mean_free_path_along_worst_axis_1e-16_ohm_m2": 22.1}, "ground_state": {"method": "r²SCAN", "program": "dft", "energy_above_hull_meV_per_atom": 9, "magnetic_order": "none"}, "notes_on_the_results": {"notes": ["The plasma frequency is 5.27 eV in the ab plane and 4.33 along c, with a root mean square of 4.98. On their own k-mesh, these sums have 0.35 states per eV and atom at the Fermi level.", "The resistivity times λ is 14.0 × 10⁻¹⁶ Ω m² in the ab plane and 22.1 along c, with a harmonic mean of 15.9."]}, "run_times": {"this_property": ["r²SCAN single point with band energies (10 atoms, 196 k-points, bands at 42 k-points): 53 s on 4 vCPUs (Intel Xeon).", "r²SCAN single point with band energies, 6 runs (10 atoms, 196 k-points): from 16 s (bands at 105 k-points) to 42 s (bands at 320 k-points) on 16 vCPUs (AMD EPYC), summing to 3.1 min.", "BoltzTraP2, band interpolation and Boltzmann transport, 4 runs (10 atoms): from 10 s (5 bands, 105 irreducible k-points) to 11 s (6 bands, 42 irreducible k-points) on 4 vCPUs (AMD EPYC), summing to 41 s.", "Together these used 56 vCPU-minutes."]}}